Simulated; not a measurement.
{"series": "A metal's adatom takes a ligand from the terrace and desorbs (the metal and its face: Re on Re(0001); the atoms of that element that it already has: 3; its other ligands, which are O atoms: 0; the atoms of that element on the cell's terrace: 4)", "what_changes": "the element that it takes", "about": "These values are gathered from the members' own records, and the series may have further members that aren't given here. A pair of members is compared in the methods that have both. The methods disagree on it if two put it in opposite orders, each by more than any stated margin, and it's otherwise too close to tell if one is within that margin. Signs are counted likewise. A percentage is null where the mean size is within the margin. Agreement between methods doesn't show that they're right.", "quantities": [{"quantity": "the barrier to the ligand's uptake, from the lowest earlier minimum, in eV", "methods_and_checks": ["Plane-wave PAW DFT on slabs in the DFT code, with no zero-point terms. A learned potential proposed the structures, r²SCAN+rVV10 converged them, and any other method is a single point on those. This sort of step hasn't been checked against measurements. In a related check of 14 measured bonds of H, O, Cl and I atoms to metals, r²SCAN+rVV10 overbound by a mean 12% (28% in the four with a halogen), where RPBE erred by 5%. RPBE has no dispersion term, so can put a state that dispersion binds, as it does a large adsorbed molecule, far too high. The methods' agreement is therefore also counted without it. Each member's path starts from just one arrangement. So a difference of several tenths of an eV, or as much as a barrier itself, may only reflect the side from which the ligand comes, or a missed path."], "members": [{"member": "F", "note": "Its own record lists a doubt. It counts from a form of the surface 0.25 eV below the prepared one. The barrier counts from before a move of 2.1 Å to the path's start, whose own saddle wasn't located. ", "r²SCAN+rVV10": 1.03, "rev-vdW-DF2": 0.88, "RPBE": 0.78}, {"member": "Cl", "note": "Its own record lists a doubt. Its path ends 0.15 eV above the lowest adsorbed product found.", "r²SCAN+rVV10": 0.61, "rev-vdW-DF2": 0.54, "RPBE": 0.58}, {"member": "Br", "note": "Another ligand's bond also changes on the way, so the path isn't that of this uptake alone. One of its adsorbed product's ligands still sits in a hollow of the terrace."}], "agreement": {"margin": 0.03, "all methods but RPBE": {"on_each_member's_sign": {"agree": 2, "disagree": 0}, "on_each_pair's_order": {"agree": 1, "disagree": 0}}, "all methods": {"on_each_member's_sign": {"agree": 2, "disagree": 0}, "on_each_pair's_order": {"agree": 1, "disagree": 0}}, "rev-vdW-DF2 against r²SCAN+rVV10": {"on_each_member's_sign": {"agree": 2, "disagree": 0}, "on_each_pair's_order": {"agree": 1, "disagree": 0}, "mean_difference": -0.11, "mean_absolute_difference_as_percent_of_the_mean_size": 13.4, "mean_absolute_difference_in_changes_between_members_as_percent_of_their_mean_size": 19.0}, "RPBE against r²SCAN+rVV10": {"on_each_member's_sign": {"agree": 2, "disagree": 0}, "on_each_pair's_order": {"agree": 1, "disagree": 0}, "mean_difference": -0.14, "mean_absolute_difference_as_percent_of_the_mean_size": 17.1, "mean_absolute_difference_in_changes_between_members_as_percent_of_their_mean_size": 52.4}}}, {"quantity": "the reaction energy of the ligand's uptake, to the lowest adsorbed product found, in eV", "methods_and_checks": ["Plane-wave PAW DFT on slabs in the DFT code, with no zero-point terms. A learned potential proposed the structures, r²SCAN+rVV10 converged them, and any other method is a single point on those. This sort of step hasn't been checked against measurements. In a related check of 14 measured bonds of H, O, Cl and I atoms to metals, r²SCAN+rVV10 overbound by a mean 12% (28% in the four with a halogen), where RPBE erred by 5%. RPBE has no dispersion term, so can put a state that dispersion binds, as it does a large adsorbed molecule, far too high. The methods' agreement is therefore also counted without it."], "members": [{"member": "F", "note": "Its own record lists a doubt. It counts from a form of the surface 0.25 eV below the prepared one.", "r²SCAN+rVV10": 0.48, "rev-vdW-DF2": 0.39, "RPBE": 0.12}, {"member": "Cl", "note": "Its own record lists a doubt.", "r²SCAN+rVV10": 0.3, "rev-vdW-DF2": 0.28, "RPBE": 0.45}, {"member": "Br", "note": "Its own record lists a doubt. One of its adsorbed product's ligands still sits in a hollow of the terrace.", "r²SCAN+rVV10": 0.1, "rev-vdW-DF2": 0.01, "RPBE": 0.27}], "agreement": {"margin": 0.03, "all methods but RPBE": {"on_each_member's_sign": {"agree": 2, "disagree": 0, "too_close_to_tell": 1}, "on_each_pair's_order": {"agree": 3, "disagree": 0}}, "all methods": {"on_each_member's_sign": {"agree": 2, "disagree": 0, "too_close_to_tell": 1}, "on_each_pair's_order": {"agree": 1, "disagree": 2}}, "rev-vdW-DF2 against r²SCAN+rVV10": {"on_each_member's_sign": {"agree": 2, "disagree": 0, "too_close_to_tell": 1}, "on_each_pair's_order": {"agree": 3, "disagree": 0}, "mean_difference": -0.0667, "mean_absolute_difference_as_percent_of_the_mean_size": 22.7, "mean_absolute_difference_in_changes_between_members_as_percent_of_their_mean_size": 18.4}, "RPBE against r²SCAN+rVV10": {"on_each_member's_sign": {"agree": 3, "disagree": 0}, "on_each_pair's_order": {"agree": 1, "disagree": 2}, "mean_difference": -0.0133, "mean_absolute_difference_as_percent_of_the_mean_size": 77.3, "mean_absolute_difference_in_changes_between_members_as_percent_of_their_mean_size": 139.5}}}, {"quantity": "the desorption energy of the lowest adsorbed product found, in eV", "methods_and_checks": ["Plane-wave PAW DFT on slabs in the DFT code, with no zero-point terms. A learned potential proposed the structures, r²SCAN+rVV10 converged them, and any other method is a single point on those. This sort of step hasn't been checked against measurements. In a related check of 14 measured bonds of H, O, Cl and I atoms to metals, r²SCAN+rVV10 overbound by a mean 12% (28% in the four with a halogen), where RPBE erred by 5%. RPBE has no dispersion term, so can put a state that dispersion binds, as it does a large adsorbed molecule, far too high. The methods' agreement is therefore also counted without it."], "members": [{"member": "F", "note": "Its own record lists a doubt.", "r²SCAN+rVV10": 4.13, "rev-vdW-DF2": 3.84, "RPBE": 2.56}, {"member": "Cl", "note": "Its own record lists a doubt.", "r²SCAN+rVV10": 5.36, "rev-vdW-DF2": 5.2, "RPBE": 2.88}, {"member": "Br", "note": "Its own record lists a doubt. One of its adsorbed product's ligands still sits in a hollow of the terrace.", "r²SCAN+rVV10": 5.96, "rev-vdW-DF2": 5.74, "RPBE": 3.09}], "agreement": {"margin": 0.03, "all methods but RPBE": {"on_each_member's_sign": {"agree": 3, "disagree": 0}, "on_each_pair's_order": {"agree": 3, "disagree": 0}}, "all methods": {"on_each_member's_sign": {"agree": 3, "disagree": 0}, "on_each_pair's_order": {"agree": 3, "disagree": 0}}, "rev-vdW-DF2 against r²SCAN+rVV10": {"on_each_member's_sign": {"agree": 3, "disagree": 0}, "on_each_pair's_order": {"agree": 3, "disagree": 0}, "mean_difference": -0.223, "mean_absolute_difference_as_percent_of_the_mean_size": 4.3, "mean_absolute_difference_in_changes_between_members_as_percent_of_their_mean_size": 7.1}, "RPBE against r²SCAN+rVV10": {"on_each_member's_sign": {"agree": 3, "disagree": 0}, "on_each_pair's_order": {"agree": 3, "disagree": 0}, "mean_difference": -2.31, "mean_absolute_difference_as_percent_of_the_mean_size": 44.8, "mean_absolute_difference_in_changes_between_members_as_percent_of_their_mean_size": 71.0}}}, {"quantity": "the reaction energy, to the product in the gas, in eV", "methods_and_checks": ["Plane-wave PAW DFT on slabs in the DFT code, with no zero-point terms. A learned potential proposed the structures, r²SCAN+rVV10 converged them, and any other method is a single point on those. This sort of step hasn't been checked against measurements. In a related check of 14 measured bonds of H, O, Cl and I atoms to metals, r²SCAN+rVV10 overbound by a mean 12% (28% in the four with a halogen), where RPBE erred by 5%. RPBE has no dispersion term, so can put a state that dispersion binds, as it does a large adsorbed molecule, far too high. The methods' agreement is therefore also counted without it."], "members": [{"member": "F", "note": "Its own record lists a doubt. It counts from a form of the surface 0.25 eV below the prepared one.", "r²SCAN+rVV10": 4.61, "rev-vdW-DF2": 4.23, "RPBE": 2.69}, {"member": "Cl", "note": "Its own record lists a doubt.", "r²SCAN+rVV10": 5.66, "rev-vdW-DF2": 5.49, "RPBE": 3.33}, {"member": "Br", "note": "Its own record lists a doubt. One of its adsorbed product's ligands still sits in a hollow of the terrace.", "r²SCAN+rVV10": 6.06, "rev-vdW-DF2": 5.76, "RPBE": 3.36}], "agreement": {"margin": 0.03, "all methods but RPBE": {"on_each_member's_sign": {"agree": 3, "disagree": 0}, "on_each_pair's_order": {"agree": 3, "disagree": 0}}, "all methods": {"on_each_member's_sign": {"agree": 3, "disagree": 0}, "on_each_pair's_order": {"agree": 2, "disagree": 0, "too_close_to_tell": 1}}, "rev-vdW-DF2 against r²SCAN+rVV10": {"on_each_member's_sign": {"agree": 3, "disagree": 0}, "on_each_pair's_order": {"agree": 3, "disagree": 0}, "mean_difference": -0.283, "mean_absolute_difference_as_percent_of_the_mean_size": 5.2, "mean_absolute_difference_in_changes_between_members_as_percent_of_their_mean_size": 14.5}, "RPBE against r²SCAN+rVV10": {"on_each_member's_sign": {"agree": 3, "disagree": 0}, "on_each_pair's_order": {"agree": 2, "disagree": 0, "too_close_to_tell": 1}, "mean_difference": -2.32, "mean_absolute_difference_as_percent_of_the_mean_size": 42.6, "mean_absolute_difference_in_changes_between_members_as_percent_of_their_mean_size": 53.8}}}]}